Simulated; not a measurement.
{"formula": "YRh2Si", "space_group": "P6_3/mmc", "property": "optical response and colour of a metal", "method": {"name": "r²SCAN", "program": "dft", "known_error": "In our tests on 21 metals, its reflectance near 633 nm missed the measured one by 4 percentage points in the median, but by 19 to 28 in copper, TiN and AuAl₂, and in an earlier test by 38 in VN."}, "notes": ["The spectrum is that of independent particles, without local fields or spin–orbit coupling. The free electrons' damping isn't calculated, but taken as 0.1 eV. The transitions between bands are smeared by 0.1 eV, and their lifetimes, which would smooth peaks and dips, are left out.", "A reflectance is a flat surface's at normal incidence, and the colour is that of its mirror reflection in daylight. They and ε are means over polarisations. The film is free-standing and has that mean ε, and the sunlight is AM1.5G. The sphere is far smaller than the wavelength, and a value for a range is a mean over photon energy.", "The lowest plasmon is taken as the first energy at which ε₁ rises through zero with an ε₂ under 2, or under 5 if that zero is sharp. The strongest peak of energy loss can lie far higher. Over 8 eV ε₁ often grazes zero, so the plasmon can be many eV wide, and another zero could have counted. Its energy hasn't been tested against measurement.", "The remaining notes are on the crystal's structure and ground state.", "A real form can lie above another if it is made at high pressure or temperature. DFT can also misrank two forms, as r²SCAN puts rutile above anatase, and hcp Co above bcc."], "values": {"unscreened_plasma_energy_of_free_electrons_eV": 3.23, "least_unscreened_plasma_energy_over_polarisations_eV": 1.82, "polarisation_of_plasmon_and_onset": "along c", "lowest_plasmon_eV": 18.47, "interband_onset_eV": null, "reflectance_percent": {"450 nm": 55, "550 nm": 59, "633 nm": 61, "650 nm": 61}, "permittivity_at_633_nm": {"ε1": -3.7, "ε2": 21}, "interband_ε2": {"0.5 eV": 60, "0.75 eV": 76, "1 eV": 40, "1.25 eV": 32, "1.5 eV": 29, "2 eV": 21, "3 eV": 11, "5 eV": 7.4}, "plasmonic_quality_−ε1/ε2_at_633_nm": 0.17, "colour_CIELAB": {"L*": 81, "a*": 0, "b*": 4, "C*": 4}, "sunlight_absorbed_by_an_opaque_piece_percent": 38, "daylight_through_a_10_nm_film_percent": 23, "width_of_hyperbolic_range_eV": 0.0, "absorption_of_a_small_sphere_in_water_um2_per_um3": {"400 to 700 nm": 17, "700 to 1350 nm": 3.5}, "mean_interband_ε2_from_800_to_2500_nm": 47}, "structure": {"cell": {"a": 5.516, "c": 15.04}, "sites": [["Y", "2c", "1/3", "2/3", 0.25], ["Y", "4f", "1/3", "2/3", 0.0365], ["Rh", "12k", 0.1662, 0.3324, 0.6315], ["Si", "2a", 0, 0, 0], ["Si", "2b", 0, 0, 0.25], ["Si", "2d", "1/3", "2/3", 0.75]], "relaxed_in": "r²SCAN", "starting_structure": "a calculated one from the Materials Project"}, "ground_state": {"method": "r²SCAN", "program": "dft", "energy_above_hull_meV_per_atom": 21, "magnetic_order": "none"}, "notes_on_the_results": {"notes": ["The free electrons' plasma energy is 3.23 eV (1.8 across c and 5.0 along c). The plasmon is given for light polarised along c, where the crystal conducts best. With the transitions between bands, the lowest plasmon lies at 18.47 eV, where that polarisation's ε₁ rises through zero and ε₂, with the free electrons' part, is 0.76.", "For light polarised along c, the ε₂ of the transitions between bands is already over 1 at 0.3 eV, the lowest energy that is looked at, so no onset is given. A clear window, in which it stays under 1 just above the plasmon, is looked for only where the plasmon lies under 5 eV.", "At 633 nm, by axis, ε is 1.9 + 25i across c and −15 + 15i along c. Depending on the polarisation, it reflects 56% across c and 72% along c, a contrast of 17 points by the unrounded values.", "The absorption of a small sphere of it in water has no strong, clear peak between 0.5 and 5 eV, but rises to 51 μm² per μm³ by 5 eV. The sphere's plasmon needs ε₁ near −3.5 and a small ε₂.", "From 3.74 eV to 7.87 eV, ε₁ is negative for one polarisation and positive for another, and that is the widest of several such stretches. But to count as hyperbolic it has to be larger in size than ε₂ in both, and no such range is 0.05 eV wide. Within that stretch it comes nearest at 5.76 eV, where ε is 1.4 + 6.5i across c and −1.6 + 6.7i along c.", "The remaining notes are on the crystal's structure and ground state.", "The crystal lies 21 meV per atom above another structure of this formula, one built by analogy with a form of CeRh₂Si, in space group Cmcm."]}, "run_times": {"this_property": ["r²SCAN single point with independent-particle optics (24 atoms, 192 k-points, 208 empty bands): 60 min on 16 vCPUs (AMD EPYC)."]}}